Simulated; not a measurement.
{"formula": "CePO4", "space_group": "P2_1/c", "property": "refractive index and optical absorption", "method": {"name": "r²SCAN+U by independent particles, moved to HSE06's gap, without excitons, local fields, phonons or spin–orbit coupling", "program": "dft", "known_error": "We have no test on magnets, and in our tests on 54 other crystals with direct gaps over 1.2 eV, it missed the refractive index measured below the gap by 3% on average."}, "notes": ["Spin–orbit coupling, which is left out, splits a partly filled f shell, and may change the gap and this spectrum markedly.", "The onsets share the error of HSE06's gap. We have no test on such magnets, and in our tests on 44 magnetic insulators of 3d metals HSE06 missed the measured gap by 0.7 eV on average.", "Coordinates of k are in the reciprocal axes of the conventional cell.", "The remaining notes are on the crystal's structure and ground state.", "In our tests on UO₂, CeO₂ and CeF₃, the gap in r²SCAN+U was about 1 to 3 eV too narrow (against the measured gaps in Chen and Kaltsoyannis, J. Phys. Chem. C 126, 11426, 2022; Lukens et al., Chemical Science, 2023; and Itoh et al., Journal of Luminescence, 2009).", "r²SCAN+U can choose the wrong magnetic order, or give one to a crystal that really has none."], "caution": "Some of these results are doubtful; see the notes after them.", "values": {"refractive_index_at_long_wavelengths": 1.74, "electronic_permittivity": 3.01, "refractive_index_at_589_nm": 1.75, "refractive_index_at_589_nm_by_polarisation": {"along b": 1.73, "nearly perpendicular to the ab plane": 1.74, "at 5° from a": 1.77}, "birefringence_at_long_wavelengths": 0.035, "birefringence_at_589_nm": 0.036, "abbe_number": 78, "onset_of_direct_absorption_at_1_per_μm_eV": 4.73, "onset_above_band_gap_eV": 0.09, "onset_of_direct_absorption_at_10_per_μm_eV": 7.47, "direct_absorption_at_589_nm_per_μm": 0, "efficiency_of_an_ideal_solar_cell_0.5_μm_thick_by_direct_absorption_percent": 0.0}, "measured": ["Measured: refractive index 1.795 (monazite, at 589 nm).", "Measured: refractive index 1.8 (monazite, at 589 nm, single rounded value)."], "structure": {"cell": {"a": 6.479, "b": 7.048, "c": 8.224, "beta": 126.28}, "sites": [["Ce", "4e", 0.1841, 0.1593, 0.2846], ["P", "4e", 0.3069, 0.6632, 0.1946], ["O", "4e", 0.1158, 0.6689, 0.6173], ["O", "4e", 0.1926, 0.5067, 0.2495], ["O", "4e", 0.3318, 0.6059, 0.0261], ["O", "4e", 0.4186, 0.2141, 0.1284]], "relaxed_in": "r²SCAN+U (U = 1 eV on Ce)", "starting_structure": "a calculated one from the Materials Project"}, "ground_state": {"method": "r²SCAN+U", "program": "dft", "energy_above_hull_meV_per_atom": 0, "magnetic_order": "ferromagnetic", "kind_of_order_is_decided_in_this_method": false}, "notes_on_the_results": {"notes": ["Every transition is moved up by 2.71 eV, which makes the least direct gap 4.64 eV, as in HSE06. That is also its band gap.", "The transition across r²SCAN+U's least direct gap, at the zone-boundary point k = (0.5, 0, 0), is forbidden or nearly so: its Kane energy 2|p|²/m is under 0.01 eV. No transition at that point up to 3.0 eV higher has a mean Kane energy of 1 eV.", "Some polarisation reaches 1 per μm at 4.71 eV, and each has done so by 4.79 eV. But they don't all reach it at once until 7.06 eV.", "Up to 12 eV, the mean ε₂, smoothed by 0.1 eV, has a peak of 1.2 at 8.6 eV.", "The shift exceeds the gap that it corrects, so the strength of the absorption near the edge is uncertain. Where that absorption is strong, the index is uncertain too, even at long wavelengths. In a magnet one shift for all transitions is crude, and those within an ion's own shell, which colour many such crystals, are missing. r²SCAN+U misplaces the f levels of Ce, so the transitions from or to them are unreliable.", "The remaining notes are on the crystal's structure and ground state.", "The crystal's relaxation moved far from the starting structure.", "One compound that might be among its lowest competing phases, Ce₁₆O₂₇ (from the Materials Project, space group P1, with 86 atoms in its primitive cell), went uncalculated, so the energy above the hull may be too low.", "The magnetic order is undecided, since the lowest states are too close to rank with confidence.", "The gap depends on the order: in r²SCAN+U and on the same k-points, another state, with opposed spins and no net moment, has a gap that is 0.07 eV wider."]}, "run_times": {"this_property": ["HSE06 single point with band energies (24 atoms, 24 k-points, bands at 5 k-points, spin-polarised): 16 min on 16 vCPUs (AMD EPYC).", "r²SCAN+U single point with independent-particle optics, 2 runs (24 atoms, 126 k-points, spin-polarised): 2.6 min (1 k-point for the optics, 82 empty bands) and 22 min (116 empty bands, k·p interpolation between the k-points) on 16 vCPUs (AMD EPYC).", "Together these used 11 vCPU-hours."]}}